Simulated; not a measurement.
{"formula": "SrZrO3", "space_group": "Cmcm", "property": "infrared spectrum", "method": {"name": "r²SCAN, from the harmonic vibrations at Γ and the Born charges", "program": "dft", "known_error": "In our tests of r²SCAN on 200 measured infrared and Raman lines of 41 crystals, half of the frequencies were within 1.6% and nine in ten within 7%, soft ones worst, but no intensity was compared with a measurement."}, "notes": ["By symmetry, the optical modes are 7Ag + 7B1g + 4B2g + 6B3g, seen in Raman spectra alone; 9B1u + 10B2u + 8B3u, seen in infrared spectra alone; and 6Au, seen in neither.", "The lines are at their harmonic, transverse frequencies, and a negative one is imaginary. Stability away from Γ wasn't calculated. Only some are described one by one, mostly the strongest. Intensities are areas, averaged over directions and for a mole of the formula as it's written. A relative one has the largest as 100, and is null where symmetry forbids the line. Brackets give the direction of the field that is absorbed. Only the main shares of the kinetic energy are given. A line with no motion named may still stretch bonds.", "The remaining notes are on the crystal's structure and ground state.", "A real form can lie above another if it is made at high pressure or temperature. DFT can also misrank two forms, as r²SCAN puts rutile above anatase, and hcp Co above bcc.", "The gap in r²SCAN is typically 20 to 30% too narrow, by our tests."], "caution": "Some of these results are doubtful; see the notes after them.", "structure": {"cell": {"a": 8.176, "b": 8.267, "c": 8.24}, "sites": [["Sr", "4c", 0, 0.0062, 0.25], ["Sr", "4c", 0, 0.5115, 0.25], ["Zr", "8d", 0.25, 0.25, 0], ["O", "8e", 0.2091, 0, 0], ["O", "8f", 0, 0.2879, 0.0446], ["O", "8g", 0.2033, 0.7453, 0.25]], "relaxed_in": "r²SCAN", "starting_structure": "a calculated one from the Materials Project"}, "values": {"infrared_active_lines": 27, "strongest_line_cm-1": null, "as_calculated_for_the_unstable_structure": {"strongest_line_cm-1": 213, "its_intensity_km_per_mol": 855, "total_intensity_km_per_mol": 6468, "highest_polar_longitudinal_frequency_cm-1": 725, "lines": [{"frequency_cm-1": -81, "symmetry": "B1g", "relative_intensity": null, "raman_active": true, "kinetic_energy": "O 78%, Sr 22%"}, {"frequency_cm-1": 192, "symmetry": "B3u (∥ a)", "relative_intensity": 50, "raman_active": false, "kinetic_energy": "Zr 58%, O 27%"}, {"frequency_cm-1": 213, "symmetry": "B1u (∥ c)", "relative_intensity": 100, "raman_active": false, "kinetic_energy": "Zr 54%, O 40%"}, {"frequency_cm-1": 216, "symmetry": "B2u (∥ b)", "relative_intensity": 64, "raman_active": false, "kinetic_energy": "O 53%, Zr 39%"}, {"frequency_cm-1": 225, "symmetry": "B2u (∥ b)", "relative_intensity": 36, "raman_active": false, "kinetic_energy": "O 76%, Zr 24%"}, {"frequency_cm-1": 244, "symmetry": "B3u (∥ a)", "relative_intensity": 55, "raman_active": false, "kinetic_energy": "O 69%, Zr 30%"}, {"frequency_cm-1": 495, "symmetry": "B3u (∥ a)", "relative_intensity": 76, "raman_active": false, "kinetic_energy": "O 99%", "motion": "stretches Zr–O"}, {"frequency_cm-1": 514, "symmetry": "B1u (∥ c)", "relative_intensity": 63, "raman_active": false, "kinetic_energy": "O 99%", "motion": "stretches Zr–O"}, {"frequency_cm-1": 518, "symmetry": "B2u (∥ b)", "relative_intensity": 81, "raman_active": false, "kinetic_energy": "O 98%", "motion": "stretches Zr–O"}, {"frequency_cm-1": 799, "symmetry": "B2g", "relative_intensity": null, "raman_active": true, "kinetic_energy": "O 100%", "motion": "stretches Zr–O"}], "all_absorbing_lines_cm-1": [74, 77, 87, 108, 113, 137, 143, 189, 192, 194, 213, 216, 225, 231, 244, 253, 258, 314, 318, 327, 367, 380, 459, 495, 499, 514, 518], "their_relative_intensities": [17, 13, 14, 9, 35, 16, 18, 3, 50, 3, 100, 64, 36, 1, 55, 23, 3, 9, 18, 22, 0, 2, 6, 76, 22, 63, 81]}}, "ground_state": {"method": "r²SCAN", "program": "dft", "energy_above_hull_meV_per_atom": 7, "magnetic_order": "none"}, "notes_on_the_results": {"notes": ["The second strongest line, at 518 cm⁻¹, is 81% as strong as the strongest, so a small error could make them change places. No line or strength counts as a value, since the structure is unstable.", "The Born charges, as means over directions and each element's atoms, are 2.50 for Sr, 5.86 for Zr and −2.79 for O.", "An imaginary frequency means that in r²SCAN the crystal would distort along that vibration. Moving the atoms along the vibration at 81i cm⁻¹ would lower the space group to P2_1/m.", "The remaining notes are on the crystal's structure and ground state.", "The crystal lies 7 meV per atom above another structure of this formula, a measured one (COD 1528398) in space group Pnma."]}, "run_times": {"this_property": ["r²SCAN DFPT Γ-point phonons, permittivity and Born charges with their ground state (20 atoms, 32 k-points, 144-point k-mesh for the field's response in a reduced basis): 3.3 min on 16 vCPUs (AMD EPYC)."]}}